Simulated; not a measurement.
{"formula": "V4Cr2C3S3", "space_group": "C2/c", "property": "altermagnetism and spin splitting", "method": {"name": "r²SCAN", "program": "dft", "known_error": "Its classing of a given order agreed with a second analysis for all 137 antiferromagnets in our tests, so it is as sure as the calculated order and structure."}, "notes": ["The remaining notes are on the crystal's structure and ground state.", "r²SCAN can give a metal moments that are too large, or that the real one lacks, and can choose the wrong order.", "r²SCAN puts the magnetic metals Cr, Fe and Co too low in energy beside many of their compounds, so this crystal's energy above the hull may be too high."], "caution": "The crystal's structure or ground state is in some doubt; see the notes after the results.", "structure": {"cell": {"a": 9.48, "b": 5.478, "c": 11.08, "beta": 106.65}, "sites": [["V", "8f", 0.1152, 0.0835, 0.095], ["V", "8f", 0.2186, 0.084, 0.405], ["Cr", "8f", 0.052, 0.4167, 0.9059], ["C", "4c", 0.25, 0.25, 0], ["C", "8f", 0.0828, 0.251, 0.5], ["S", "4e", 0, 0.9116, 0.25], ["S", "8f", 0.1639, 0.4193, 0.2495]], "relaxed_in": "r²SCAN", "starting_structure": "a calculated one from the Open Quantum Materials Database"}, "values": {"is_altermagnet": false, "largest_spin_moment_within_a_sphere_μB": 2.08, "best_other_order_less_best_altermagnet_meV_per_magnetic_atom": -78}, "ground_state": {"method": "r²SCAN", "program": "dft", "energy_above_hull_meV_per_atom": 161, "magnetic_order": "antiferromagnetic"}, "notes_on_the_results": {"notes": ["In the calculated order, spins are opposed in all of the Cr–Cr pairs at 2.71 Å and in all of the Cr–V2 pairs at 2.71 Å. An element's sites are numbered as they come in the structure. The real crystal's pattern can be another.", "It isn't an altermagnet, since an inversion takes one spin's atoms to the other's, which makes the two spins' bands the same at every k-point. Of the orders that were searched, the best altermagnet lies 78 meV per V or Cr atom higher. That compares the best order of each sort on the structure and k-points of the search's rougher runs, and so leaves out what each gains by relaxing.", "The remaining notes are on the crystal's structure and ground state.", "The ground state's bands, in r²SCAN, touch or overlap only slightly, and that functional can close a real gap."]}}